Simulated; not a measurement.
{"formula": "Nb12InSb3", "space_group": "Pmmm", "property": "relaxed structure and formation energy", "method": {"name": "r²SCAN", "program": "dft", "known_error": "On alloys and other crystals with few anions or none in our tests, it missed measured formation enthalpies by 0.05 eV per atom and volumes by 1.5% on average. Its competing phases and elements may have used any of our builds. Put on one zero, their energies agreed within 0.13 meV per atom in nine of ten, but about one magnetic run in fifty ended in another state."}, "notes": ["A learned potential took the relaxation's first steps, and DFT finished it. No distortion of lower symmetry was looked for, except any that an order of spins or orbitals brings, so the crystal may be unstable against one.", "The values with spin–orbit coupling rest on a further run, with no atom moved. All the others leave it out.", "The hull is built from a list of measured and predicted phases of these elements, in the same method. Most of those were relaxed by a learned potential and then loosely by DFT, which in a few left the potential's cell as it was.", "In our tests the cohesive energies of 22 transition metals missed by 0.4 eV per atom on average, and a compound carries its elements' errors in proportion.", "The states at the Fermi level are averaged over about 0.1 eV.", "A label such as Nb1 counts that element's sites, in the structure's order.", "The formation energy is relative to bcc Nb, tetragonal In and rhombohedral Sb.", "Our list of phases has no other structure of this formula, so none was compared."], "structure": {"cell": {"a": 5.293, "b": 5.29, "c": 10.573}, "sites": [["Nb", "2i", 0.2479, 0, 0], ["Nb", "2j", 0.2484, 0, 0.5], ["Nb", "2r", 0, 0.5, 0.1256], ["Nb", "2r", 0, 0.5, 0.374], ["Nb", "4v", 0.5, 0.2467, 0.2519], ["In", "1f", 0.5, 0.5, 0], ["Sb", "1h", 0.5, 0.5, 0.5], ["Sb", "2q", 0, 0, 0.2495]], "relaxed_in": "r²SCAN", "before_relaxation": {"source": "a calculated one, made by putting other elements into a structure from the Materials Project or the Crystallography Open Database and relaxing it with the learned potential PET-OMat", "space_group": "Pmmm", "cell": {"a": 5.315, "b": 5.347, "c": 10.594}, "sites": [["Nb", "2i", 0.2483, 0, 0], ["Nb", "2j", 0.2512, 0, 0.5], ["Nb", "2r", 0, 0.5, 0.1262], ["Nb", "2r", 0, 0.5, 0.3741], ["Nb", "4v", 0.5, 0.2484, 0.2514], ["In", "1f", 0.5, 0.5, 0], ["Sb", "1h", 0.5, 0.5, 0.5], ["Sb", "2q", 0, 0, 0.2496]]}}, "values": {"formation_energy_eV_per_atom": -0.28, "energy_above_hull_meV_per_atom": 14, "cohesive_energy_eV_per_atom": 5.73, "band_gap_eV": 0.0, "states_at_fermi_level_per_eV_per_atom": 1.06, "unenhanced_sommerfeld_coefficient_mJ_per_K2_per_mol_of_atoms": 2.5, "density_g_per_cm3": 8.95, "volume_Å3_per_atom": 18.5, "magnetic_order": "none", "formation_energy_with_spin_orbit_eV_per_atom": -0.28, "band_gap_with_spin_orbit_eV": 0.0, "states_at_fermi_level_with_spin_orbit_per_eV_per_atom": 1.06, "dimensions_of_bonding": 3, "is_polar": false, "nearest_neighbours_Å": {"Nb–Nb": 2.61, "Nb–Sb": 2.95, "Nb–In": 2.96}, "neighbours": {"Nb1 and Nb3": "10 Nb (2 at 2.62 to 2.67 and 8 at 3.24 to 3.25 Å), 2 Sb at 2.95 Å and 2 In at 2.96 Å", "Nb2 and Nb4": "10 Nb (2 at 2.63 to 2.66 and 8 at 3.22 to 3.24 Å) and 4 Sb at 2.95 to 2.96 Å", "Nb5": "10 Nb (2 at 2.61 to 2.68 and 8 at 3.22 to 3.25 Å), 3 Sb at 2.95 Å and 1 In at 2.98 Å", "In": "12 Nb (8 at 2.96 and 4 at 2.98 Å) [icosahedron]", "Sb1 and Sb2": "12 Nb at 2.95 to 2.96 Å [icosahedron]"}, "lowest_mixture_of_other_formulas": [{"formula": "Nb3Sb", "space_group": "Pm-3n", "share_of_atoms": 0.75, "formation_energy_eV_per_atom": -0.364, "structure_is_from": "the Materials Project"}, {"formula": "Nb3In", "space_group": "P4/mmm", "share_of_atoms": 0.25, "formation_energy_eV_per_atom": -0.085, "structure_is_from": "Alexandria"}], "energy_above_that_mixture_meV_per_atom": 14}, "notes_on_the_results": {"notes": ["The relaxed crystal is itself among the listed phases, one built by analogy with a form of Nb₁₂InSn₃.", "No lower state came from starting with parallel or opposed spins."]}, "run_times": {"relaxation_and_ground_state": ["The learned potential PET-MAD, first guess at the structure, which DFT may not use (16 atoms): 12 s on 4 vCPUs (AMD EPYC).", "r²SCAN single point, 3 runs (16 atoms): from 21 s (144 k-points, light settings) to 32 s (36 k-points, spin-polarised) on 4 vCPUs (Intel Xeon), summing to 74 s.", "r²SCAN single point, 19 runs: from 10 s (16 atoms, 294 k-points) to 51 s (16 atoms, 144 k-points, spin-polarised, light settings) on 16 vCPUs, summing to 8.0 min.", "r²SCAN relaxation (16 atoms, 144 k-points, 5 steps): 16 s on 16 vCPUs (Intel Xeon).", "r²SCAN single point with band energies (16 atoms, 144 k-points, bands at 162 k-points): 23 s on 16 vCPUs (Intel Xeon).", "r²SCAN single point with density of states (16 atoms, 64 k-points, 512-point k-mesh for the density of states): 26 s on 16 vCPUs (Intel Xeon).", "r²SCAN+SOC single point with density of states (16 atoms, 64 k-points, 512-point k-mesh for the density of states): 76 s on 16 vCPUs (Intel Xeon).", "Together these used 2.9 vCPU-hours."]}}